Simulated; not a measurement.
{"formula": "Ba2Mg2Ga", "space_group": "C2/c", "property": "optical response and colour of a metal", "method": {"name": "r²SCAN", "program": "dft", "known_error": "In our tests on 21 metals, its reflectance near 633 nm missed the measured one by 4 percentage points in the median, but by 19 to 28 in copper, TiN and AuAl₂, and in an earlier test by 38 in VN."}, "notes": ["The spectrum is that of independent particles, without local fields or spin–orbit coupling. The free electrons' damping isn't calculated, but taken as 0.1 eV. The transitions between bands are smeared by 0.1 eV, and their lifetimes, which would smooth peaks and dips, are left out.", "A reflectance is a flat surface's at normal incidence, and the colour is that of its mirror reflection in daylight. They and ε are means over polarisations. The film is free-standing and has that mean ε, and the sunlight is AM1.5G. The sphere is far smaller than the wavelength, and a value for a range is a mean over photon energy.", "The lowest plasmon is taken as the first energy at which ε₁ rises through zero with an ε₂ under 2, or under 5 if that zero is sharp. The strongest peak of energy loss can lie far higher. Over 8 eV ε₁ often grazes zero, so the plasmon can be many eV wide, and another zero could have counted. Its energy hasn't been tested against measurement."], "values": {"unscreened_plasma_energy_of_free_electrons_eV": 1.94, "least_unscreened_plasma_energy_over_polarisations_eV": 1.44, "polarisation_of_plasmon_and_onset": "in the direction in which the crystal conducts best", "lowest_plasmon_eV": 8.95, "interband_onset_eV": null, "reflectance_percent": {"450 nm": 55, "550 nm": 55, "633 nm": 55, "650 nm": 55}, "permittivity_at_633_nm": {"ε1": -3.0, "ε2": 17}, "interband_ε2": {"0.5 eV": 40, "0.75 eV": 34, "1 eV": 35, "1.25 eV": 28, "1.5 eV": 23, "2 eV": 17, "3 eV": 9.2, "5 eV": 2.7}, "plasmonic_quality_−ε1/ε2_at_633_nm": 0.17, "colour_CIELAB": {"L*": 79, "a*": 0, "b*": 0, "C*": 0}, "sunlight_absorbed_by_an_opaque_piece_percent": 43, "daylight_through_a_10_nm_film_percent": 29, "width_of_hyperbolic_range_eV": 0.0, "absorption_of_a_small_sphere_in_water_um2_per_um3": {"400 to 700 nm": 21, "700 to 1350 nm": 5.6}, "mean_interband_ε2_from_800_to_2500_nm": 32}, "structure": {"cell": {"a": 11.984, "b": 7.64, "c": 8.026, "beta": 110.81}, "sites": [["Ba", "8f", 0.1704, 0.0714, 0.1373], ["Mg", "8f", 0.0755, 0.3747, 0.4484], ["Ga", "4e", 0, 0.6942, 0.25]], "relaxed_in": "r²SCAN", "starting_structure": "a calculated one from the Alexandria database"}, "ground_state": {"method": "r²SCAN", "program": "dft", "energy_above_hull_meV_per_atom": 46, "magnetic_order": "none"}, "notes_on_the_results": {"notes": ["The free electrons' plasma energy is 1.94 eV (2.4 at 3° from c, 1.8 nearly perpendicular to the bc plane and 1.4 along b). The plasmon is given for light polarised in the direction in which the crystal conducts best. That polarisation's ε₁ first rises through zero at 0.39 eV, but with an ε₂ of 62 that is too damped to count as a plasmon. The lowest zero that is sharp, or has little loss, is the plasmon at 8.95 eV.", "For light polarised in the direction in which the crystal conducts best, the ε₂ of the transitions between bands is already over 1 at 0.3 eV, the lowest energy that is looked at, so no onset is given. A clear window, in which it stays under 1 just above the plasmon, is looked for only where the plasmon lies under 5 eV.", "At 633 nm, by axis, ε is −6.3 + 17i at 7° from c, −3.2 + 18i along b and 0.63 + 17i nearly perpendicular to the bc plane. Depending on the polarisation, the reflectance runs from 50 to 59%, a contrast of 9 points.", "The absorption of a small sphere of it in water has no strong, clear peak between 0.5 and 5 eV, but rises to 180 μm² per μm³ by 5 eV. The sphere's plasmon needs ε₁ near −3.5 and a small ε₂.", "From 0.91 eV to 2.02 eV, ε₁ is negative for one polarisation and positive for another, and that is the widest of several such stretches. But to count as hyperbolic it has to be larger in size than ε₂ in both, and no such range is 0.05 eV wide. Within that stretch it comes nearest at 1.18 eV, where ε is −7.7 + 31i at 27° from c and 7.9 + 31i at 48° from a."]}, "run_times": {"this_property": ["r²SCAN single point with independent-particle optics (10 atoms, 180 k-points, 45-point k-mesh for the optics, 166 bands, k·p interpolation between the k-points): 23 s on 16 vCPUs (AMD EPYC)."]}}